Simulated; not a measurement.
{"material": "amorphous Al₄₉P₃₀B₂₁ oxide", "family": "silicate glasses and oxynitrides", "design": {"base": "Al", "second": "P", "second_percent": 30, "third": "B", "third_percent": 21, "fourth": null, "fourth_percent": 0, "nitrogen": 0}, "nominal_atomic_percent": {"Al": 17.5, "B": 7.5, "O": 64.29, "P": 10.71}, "method": "One cell of this glass, which learned potentials quenched from the melt and DFT then relaxed. One cell's values scatter about the glass's. Springs kept the hot anions from pairing. So fast a quench leaves more disorder than a real glass has, and the composition may really crystallise or unmix. VASP then calculated the cells in r²SCAN+rVV10 at one k-point, without spin. A learned potential proposes how the ions follow a strain or a field, and directions in which it slides are pinned. That can leave one cell's modulus a fifth too high. The moduli are Voigt's averages, an upper bound. Neighbours are counted within 1.32 times the cation's usual distance to its three nearest anions, and their means are over the cations. The mean bond length averages each kind of bond's median. The formation energy is from the elements' crystals and molecules, with no correction. The electrons' responses are plain r²SCAN's. The spectrum is of independent electrons on a finer mesh, with the empty bands raised by HSE06's shift. Tauc's line is fitted where α is 30,000 to 200,000 per cm, and no gap is given where it ends well below the cells' lowest transitions. The index is at 633 nm, from ε∞ in a finite field, with that spectrum's dispersion.", "check_against_measurements": {"summary": "Against measurements on dense films and bulk glasses of oxides and oxynitrides, this method's mean error, and its root-mean-square error in a change, were: density 1% low and 5% (45 cases); Young's modulus 18% low and 21% (29 cases); index 1% high and 3% (34 cases); dielectric constant κ 3% low and 37% (76 cases); Tauc gap 13% low and 23% (31 cases, and 1 with no value). Over amorphous materials of all sorts, they were 1% high and 2% for 50 bond lengths, and 1% high and 13% for 53 coordination numbers. No formation energy or thermal conductivity was compared.", "properties": {"density": {"bar": "met", "least_change_taken_as_resolved": "12%"}, "Young's modulus": {"bar": "missed, with an error in a change of 21% (23% among films), against a bar of 11% and 64% for predicting no change", "least_change_taken_as_resolved": "26%"}, "refractive index": {"bar": "missed, with an error in a change of 4.1% among films, against a bar of 3.5% and 19% for predicting no change", "least_change_taken_as_resolved": "7%"}, "dielectric constant κ": {"bar": "missed, with an error in a change of 37% (45% among films), against a bar of 15% and 90% for predicting no change", "least_change_taken_as_resolved": "57%"}, "Tauc gap": {"bar": "missed, with an error in a change of 23%, against a bar of 9% and 39% for predicting no change", "least_change_taken_as_resolved": "26%"}, "mean bond length": {"bar": "missed, with an error in a change of 2.7% among films, against a bar of 2% and 22% for predicting no change", "least_change_taken_as_resolved": "4%"}, "mean coordination number": {"bar": "missed, with an error in a change of 13% (15% among films), against a bar of 10% and 69% for predicting no change", "least_change_taken_as_resolved": "17%"}}}, "atoms_in_the_cell": {"Al": 18, "B": 8, "O": 64, "P": 10}, "density_g_per_cm3": 2.537, "youngs_modulus_gpa": 69.597, "mean_coordination": 4.083, "mean_bond_length_angstrom": 1.657, "formation_energy_ev_per_atom": -2.795, "static_dielectric_constant": 5.283, "refractive_index": 1.537, "tauc_gap_ev": 6.994, "bulk_modulus_gpa": 39.697, "shear_modulus_gpa": 28.811, "electronic_dielectric_constant": 2.334, "hse06_gap_between_levels_at_gamma_ev": 6.15, "failures": [], "structure_from_the_learned_potential": {"cubic_cell_side_angstrom": 10.744, "positions_angstrom": {"Al": [[1.725, 5.601, 6.015], [1.108, 9.341, 6.644], [10.506, 6.632, 0.133], [3.515, 5.279, 3.583], [9.641, 8.944, 1.601], [3.76, 10.106, 8.435], [6.997, 1.605, 4.244], [4.738, 2.908, 1.926], [4.303, 7.491, 10.086], [2.623, 1.647, 9.809], [1.255, 9.856, 10.512], [8.613, 5.624, 1.77], [1.482, 9.143, 3.425], [3.985, 2.041, 4.199], [10.46, 3.296, 0.693], [6.249, 6.717, 4.237], [6.627, 9.341, 9.024], [1.536, 3.312, 3.671]], "B": [[7.569, 7.057, 8.258], [8.113, 10.072, 6.736], [3.402, 7.918, 6.672], [8.348, 5.054, 4.586], [10.133, 0.767, 6.922], [5.129, 6.79, 7.768], [2.023, 3.168, 0.822], [0.454, 0.798, 2.647]], "O": [[4.209, 6.448, 8.715], [6.461, 8.474, 4.339], [0.604, 0.252, 6.912], [1.92, 5.033, 4.367], [4.785, 5.89, 4.491], [8.731, 6.819, 7.51], [4.449, 0.711, 5.266], [6.959, 0.006, 3.558], [1.329, 1.441, 3.396], [0.285, 10.163, 2.535], [4.653, 2.725, 6.803], [8.654, 4.067, 5.592], [8.718, 1.955, 4.273], [9.279, 7.21, 1.322], [9.124, 2.205, 10.676], [2.359, 0.077, 0.954], [3.876, 1.166, 2.611], [1.024, 9.044, 4.998], [9.88, 4.902, 0.703], [4.855, 8.997, 9.296], [5.664, 2.544, 3.615], [8.377, 9.802, 5.385], [7.554, 7.9, 9.325], [5.161, 4.592, 1.648], [1.237, 2.754, 10.474], [2.926, 8.041, 0.382], [7.329, 5.159, 0.58], [6.449, 6.427, 7.803], [0.027, 0.381, 10.263], [4.744, 7.658, 6.766], [7.057, 9.58, 7.365], [0.135, 5.873, 6.727], [6.67, 1.483, 6.049], [7.619, 6.061, 5.026], [2.28, 10.594, 9.259], [8.785, 4.84, 3.317], [10.376, 1.538, 1.74], [6.703, 6.422, 2.501], [4.985, 0.352, 7.629], [4.837, 10.274, 1.103], [8.816, 10.446, 0.89], [2.692, 4.441, 7.008], [1.24, 3.618, 1.847], [3.309, 6.294, 2.157], [5.872, 1.868, 0.927], [6.639, 10.741, 10.144], [0.164, 8.576, 0.216], [0.035, 3.358, 4.567], [3.411, 3.469, 3.237], [2.903, 9.158, 7.161], [0.093, 8.249, 7.612], [10.495, 6.325, 9.158], [4.354, 0.998, 9.886], [1.328, 7.725, 2.413], [2.5, 7.107, 6.172], [3.319, 2.846, 0.622], [2.61, 2.204, 8.089], [9.891, 2.11, 6.519], [2.63, 2.496, 5.466], [9.03, 0.097, 7.386], [5.407, 6.803, 0.447], [3.185, 9.559, 2.957], [8.643, 8.935, 3.109], [1.423, 6.104, 0.53]], "P": [[9.653, 0.865, 0.421], [5.492, 0.667, 0.11], [7.594, 9.446, 4.069], [6.096, 5.727, 1.254], [10.263, 6.834, 7.753], [3.52, 10.603, 1.933], [3.047, 2.989, 6.871], [2.238, 7.03, 1.397], [5.235, 1.241, 6.456], [9.529, 2.856, 5.217]]}}, "structure_relaxed_by_dft": {"cubic_cell_side_angstrom": 10.765, "positions_angstrom": {"Al": [[1.735, 5.615, 6.023], [1.112, 9.383, 6.658], [10.532, 6.664, 0.134], [3.519, 5.268, 3.597], [9.661, 8.973, 1.611], [3.757, 10.111, 8.461], [6.988, 1.597, 4.265], [4.749, 2.895, 1.939], [4.328, 7.493, 10.112], [2.633, 1.665, 9.811], [1.246, 9.904, 10.533], [8.647, 5.647, 1.767], [1.502, 9.15, 3.432], [3.964, 2.019, 4.202], [10.486, 3.315, 0.687], [6.259, 6.735, 4.235], [6.634, 9.363, 9.046], [1.531, 3.312, 3.675]], "B": [[7.598, 7.091, 8.263], [8.11, 10.094, 6.748], [3.406, 7.937, 6.673], [8.382, 5.091, 4.59], [10.142, 0.778, 6.931], [5.148, 6.815, 7.77], [2.034, 3.177, 0.83], [0.469, 0.79, 2.661]], "O": [[4.233, 6.467, 8.726], [6.48, 8.487, 4.326], [0.598, 0.268, 6.933], [1.921, 5.028, 4.379], [4.788, 5.914, 4.484], [8.77, 6.851, 7.52], [4.428, 0.694, 5.274], [6.973, 0.003, 3.567], [1.347, 1.436, 3.409], [0.292, 10.171, 2.549], [4.645, 2.716, 6.794], [8.697, 4.101, 5.601], [8.699, 1.981, 4.298], [9.302, 7.237, 1.326], [9.142, 2.215, 10.729], [2.355, 0.058, 0.964], [3.867, 1.162, 2.605], [1.059, 9.085, 5.01], [9.913, 4.929, 0.695], [4.862, 9.008, 9.321], [5.651, 2.522, 3.629], [8.375, 9.812, 5.393], [7.578, 7.932, 9.336], [5.203, 4.572, 1.677], [1.248, 2.767, 10.494], [2.97, 8.024, 0.405], [7.358, 5.159, 0.597], [6.476, 6.468, 7.799], [0.017, 0.396, 10.29], [4.752, 7.689, 6.773], [7.052, 9.611, 7.388], [0.158, 5.89, 6.762], [6.651, 1.459, 6.061], [7.635, 6.089, 5.027], [2.279, 10.62, 9.279], [8.827, 4.876, 3.321], [10.411, 1.534, 1.752], [6.713, 6.43, 2.503], [4.953, 0.353, 7.641], [4.833, 10.293, 1.101], [8.84, 10.477, 0.903], [2.707, 4.446, 6.997], [1.237, 3.62, 1.856], [3.297, 6.233, 2.147], [5.877, 1.855, 0.941], [6.633, 10.757, 10.17], [0.178, 8.609, 0.227], [0.024, 3.335, 4.557], [3.41, 3.463, 3.249], [2.892, 9.166, 7.191], [0.101, 8.274, 7.602], [10.523, 6.378, 9.178], [4.352, 1.001, 9.916], [1.374, 7.729, 2.428], [2.52, 7.115, 6.157], [3.331, 2.852, 0.636], [2.613, 2.224, 8.099], [9.895, 2.125, 6.522], [2.617, 2.486, 5.478], [9.034, 0.105, 7.382], [5.411, 6.76, 0.443], [3.201, 9.568, 2.957], [8.66, 8.963, 3.116], [1.421, 6.129, 0.526]], "P": [[9.677, 0.876, 0.442], [5.491, 0.666, 0.113], [7.608, 9.465, 4.071], [6.117, 5.713, 1.268], [10.297, 6.863, 7.768], [3.521, 10.615, 1.934], [3.046, 2.989, 6.873], [2.259, 7.023, 1.4], [5.215, 1.225, 6.462], [9.538, 2.87, 5.222]]}}, "run_times": ["melt and quench on the learned potential PET-MAD-S 1.6, 6 runs (100 to 101 atoms): 3,226 to 7,491 s each on 4 vCPUs (AMD EPYC, Intel Xeon).", "r²SCAN+rVV10 relaxation in VASP, 6 runs (100 to 101 atoms): 190 to 438 s each on 16 vCPUs (AMD EPYC, Intel Xeon).", "r²SCAN response to a field in VASP, 4 runs (100 to 101 atoms): 837 to 1,371 s each on 16 vCPUs (AMD EPYC, Intel Xeon).", "r²SCAN response to a field in VASP (again, by damped steps, as the Born charges had missed their sum rule), 2 runs (100 to 101 atoms): 1,924 to 2,283 s each on 16 vCPUs (AMD EPYC).", "r²SCAN+rVV10 force constants in VASP, 4 runs (100 to 101 atoms): 411 to 733 s each on 16 vCPUs (AMD EPYC, Intel Xeon).", "r²SCAN+rVV10 elastic constants in VASP, 6 runs (100 to 101 atoms): 605 to 876 s each on 16 vCPUs (AMD EPYC, Intel Xeon).", "HSE06 levels in VASP, 4 runs (100 to 101 atoms): 90 to 136 s each on 16 vCPUs (AMD EPYC, Intel Xeon).", "r²SCAN optical spectrum in VASP, 4 runs (100 to 101 atoms): 399 to 615 s each on 16 vCPUs (AMD EPYC, Intel Xeon)."]}